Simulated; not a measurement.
{"series": "The ions of Co(CO)3X, in the gas", "what_changes": "the ligand X", "about": "These values are gathered from the members' own records, and the series may have further members that aren't given here. A pair of members is compared in the methods that have both. The methods disagree on it if two put it in opposite orders, each by more than any stated margin, and it's otherwise too close to tell if one is within that margin. Signs are counted likewise. A percentage is null where the mean size is within the margin. Agreement between methods doesn't show that they're right.", "quantities": [{"quantity": "the vertical ionisation energy, in eV", "methods_and_checks": ["Single points in PySCF, in a triple-zeta basis with diffuse functions (quadruple zeta for CCSD(T)), on ωB97X-D3(BJ) structures, with a shared spin–orbit shift and, unless the value is vertical, zero-point energy. A member may never have been made. The check that follows covers only the members that are marked as within it. On 24 measured vertical ionisation energies of transition metals' compounds (d⁰ and d¹⁰ halides and oxides, metallocenes and two carbonyls), ωB97M-V is off by a mean of 0.22 eV (2.3%), which passes the limit of 5% that was set beforehand, as do its trends."], "members": [{"member": "Co(allyl)(CO)3 (X = allyl, allyl)", "note": "The double hybrid lies 1.18 eV outside the other functionals' range for this value. Either side may be wrong, as where one determinant describes a species badly. In the reference determinant of B2GP-PLYP-D3(BJ), Co(allyl)(CO)3⁺ at the neutral's structure is a mixture of spins (⟨S²⟩ is 1.10, against 0.75 for a pure doublet), which makes B2GP-PLYP-D3(BJ) less sure.", "ωB97M-V": 7.48, "PBE0-D3(BJ)": 7.6, "r²SCAN-D4": 7.91, "B2GP-PLYP-D3(BJ)": 9.09}, {"member": "CoH(CO)3 (X = H)", "note": "ωB97M-V is 0.47 eV from CCSD(T) for this value, so the main value is unsure. CCSD(T) is unsure, since its triples move it by 0.69 eV for this value. Its own record has more doubts.", "ωB97M-V": 7.49, "PBE0-D3(BJ)": 7.63, "r²SCAN-D4": 7.98, "B2GP-PLYP-D3(BJ)": 8.61, "CCSD(T)": 7.96}, {"member": "CoMe(CO)3 (X = Me)", "note": "ωB97M-V is 0.49 eV from CCSD(T) for this value, so the main value is unsure. CCSD(T) is unsure, since its triples move it by 0.69 eV for this value. Its own record has more doubts.", "ωB97M-V": 7.48, "PBE0-D3(BJ)": 7.59, "r²SCAN-D4": 7.94, "B2GP-PLYP-D3(BJ)": 8.58, "CCSD(T)": 7.97}, {"member": "CoEt(CO)3 (X = Et)", "note": "CoEt(CO)3 has 1 further Co–H contact at a bonding distance (1.76 Å). The double hybrid lies 1.03 eV outside the other functionals' range for this value. Either side may be wrong, as where one determinant describes a species badly. In the reference determinant of B2GP-PLYP-D3(BJ), CoEt(CO)3⁺ at the neutral's structure is a mixture of spins (⟨S²⟩ is 1.06, against 0.75 for a pure doublet), which makes B2GP-PLYP-D3(BJ) less sure.", "ωB97M-V": 7.57, "PBE0-D3(BJ)": 7.67, "r²SCAN-D4": 7.99, "B2GP-PLYP-D3(BJ)": 9.03}, {"member": "Co(CF3)(CO)3 (X = CF3, trifluoromethyl)", "note": "The double hybrid lies 0.61 eV outside the other functionals' range for this value. Either side may be wrong, as where one determinant describes a species badly. The triplet of Co(CF3)(CO)3 lies too close to its singlet to be sure of its spin.", "ωB97M-V": 8.21, "PBE0-D3(BJ)": 8.29, "r²SCAN-D4": 8.58, "B2GP-PLYP-D3(BJ)": 9.2}, {"member": "Co(SiH3)(CO)3 (X = SiH3, silyl)", "note": "Co(SiH3)(CO)3 has 1 further Co–H contact at a bonding distance (1.79 Å). ωB97M-V is 0.49 eV from CCSD(T) for this value, so the main value is unsure. CCSD(T) is unsure, since its triples move it by 0.67 eV for this value. Its own record has more doubts.", "ωB97M-V": 7.92, "PBE0-D3(BJ)": 8.06, "r²SCAN-D4": 8.43, "B2GP-PLYP-D3(BJ)": 9.61, "CCSD(T)": 8.41}, {"member": "Co(SiCl3)(CO)3 (X = SiCl3, trichlorosilyl)", "note": "The double hybrid lies 0.88 eV outside the other functionals' range for this value. Either side may be wrong, as where one determinant describes a species badly. In the reference determinant of B2GP-PLYP-D3(BJ), Co(SiCl3)(CO)3⁺ at the neutral's structure is a mixture of spins (⟨S²⟩ is 0.94, against 0.75 for a pure doublet), which makes B2GP-PLYP-D3(BJ) less sure. Its own record has more doubts.", "ωB97M-V": 8.15, "PBE0-D3(BJ)": 8.27, "r²SCAN-D4": 8.58, "B2GP-PLYP-D3(BJ)": 9.46}, {"member": "CoF(CO)3 (X = F)", "note": "The methods disagree on the spin of CoF(CO)3: the singlet is lower in B2GP-PLYP-D3(BJ), by up to 0.28 eV. The relaxed CoF(CO)3 is taken as the triplet in every method. In the reference determinant of B2GP-PLYP-D3(BJ), CoF(CO)3 is a mixture of spins (⟨S²⟩ is 2.27, against 2.00 for a pure triplet), which makes B2GP-PLYP-D3(BJ) less sure.", "ωB97M-V": 8.72, "PBE0-D3(BJ)": 8.85, "r²SCAN-D4": 9.18, "B2GP-PLYP-D3(BJ)": 9.12, "CCSD(T)": 8.87}, {"member": "CoCl(CO)3 (X = Cl)", "note": "The methods disagree on the spin of CoCl(CO)3: the singlet is lower in B2GP-PLYP-D3(BJ), by up to 0.07 eV. The relaxed CoCl(CO)3 is taken as the triplet in every method.", "ωB97M-V": 8.83, "PBE0-D3(BJ)": 8.9, "r²SCAN-D4": 9.14, "B2GP-PLYP-D3(BJ)": 9.49, "CCSD(T)": 8.94}, {"member": "CoBr(CO)3 (X = Br)", "note": "The methods disagree on the spin of CoBr(CO)3: the singlet is lower in B2GP-PLYP-D3(BJ), by up to 0.13 eV. The relaxed CoBr(CO)3 is taken as the triplet in every method.", "ωB97M-V": 8.82, "PBE0-D3(BJ)": 8.85, "r²SCAN-D4": 9.05, "B2GP-PLYP-D3(BJ)": 9.48, "CCSD(T)": 8.9}, {"member": "CoI(CO)3 (X = I)", "note": "The methods disagree on the spin of CoI(CO)3: the singlet is lower in B2GP-PLYP-D3(BJ), by up to 0.24 eV. The relaxed CoI(CO)3 is taken as the triplet in every method. In ωB97M-V, CoI(CO)3⁺ at the neutral's structure is a mixture of spins (⟨S²⟩ is 1.57, against 0.75 for a pure doublet), and no energy is corrected for that.", "ωB97M-V": 8.32, "PBE0-D3(BJ)": 8.45, "r²SCAN-D4": 8.5, "B2GP-PLYP-D3(BJ)": 8.44, "CCSD(T)": 8.39}], "agreement": {"margin": 0.05, "all methods": {"on_each_member's_sign": {"agree": 11, "disagree": 0}, "on_each_pair's_order": {"agree": 28, "disagree": 18, "too_close_to_tell": 9}}, "PBE0-D3(BJ) against ωB97M-V": {"on_each_member's_sign": {"agree": 11, "disagree": 0}, "on_each_pair's_order": {"agree": 47, "disagree": 0, "too_close_to_tell": 8}, "mean_difference": 0.106, "mean_absolute_difference_as_percent_of_the_mean_size": 1.3, "mean_absolute_difference_in_changes_between_members_as_percent_of_their_mean_size": 6.0}, "r²SCAN-D4 against ωB97M-V": {"on_each_member's_sign": {"agree": 11, "disagree": 0}, "on_each_pair's_order": {"agree": 44, "disagree": 3, "too_close_to_tell": 8}, "mean_difference": 0.39, "mean_absolute_difference_as_percent_of_the_mean_size": 4.8, "mean_absolute_difference_in_changes_between_members_as_percent_of_their_mean_size": 18.9}, "B2GP-PLYP-D3(BJ) against ωB97M-V": {"on_each_member's_sign": {"agree": 11, "disagree": 0}, "on_each_pair's_order": {"agree": 32, "disagree": 16, "too_close_to_tell": 7}, "mean_difference": 1.01, "mean_absolute_difference_as_percent_of_the_mean_size": 12.5, "mean_absolute_difference_in_changes_between_members_as_percent_of_their_mean_size": 93.9}, "CCSD(T) against ωB97M-V": {"on_each_member's_sign": {"agree": 7, "disagree": 0}, "on_each_pair's_order": {"agree": 17, "disagree": 0, "too_close_to_tell": 4}, "mean_difference": 0.266, "mean_absolute_difference_as_percent_of_the_mean_size": 3.2, "mean_absolute_difference_in_changes_between_members_as_percent_of_their_mean_size": 32.5}}}, {"quantity": "the adiabatic ionisation energy, in eV", "methods_and_checks": ["Single points in PySCF, in a triple-zeta basis with diffuse functions (quadruple zeta for CCSD(T)), on ωB97X-D3(BJ) structures, with a shared spin–orbit shift and, unless the value is vertical, zero-point energy. A member may never have been made. Each ion has the lowest form that any start reached. Other isomers weren't searched for, and may lie lower. The check that follows covers only the members that are marked as within it. On 23 measured adiabatic ionisation energies of transition metals' compounds (small oxides, carbonyls, Cp compounds and three monofluorides), ωB97M-V is off by a mean of 0.22 eV (2.9%), which passes the limit of 5% that was set beforehand, as do its trends."], "members": [{"member": "Co(allyl)(CO)3 (X = allyl, allyl)", "note": "The double hybrid lies 1.23 eV outside the other functionals' range for this value. Either side may be wrong, as where one determinant describes a species badly. In the reference determinant of B2GP-PLYP-D3(BJ), Co(allyl)(CO)3⁺ is a mixture of spins (⟨S²⟩ is 1.20, against 0.75 for a pure doublet), which makes B2GP-PLYP-D3(BJ) less sure.", "ωB97M-V": 6.75, "PBE0-D3(BJ)": 6.99, "r²SCAN-D4": 7.49, "B2GP-PLYP-D3(BJ)": 8.72}, {"member": "CoH(CO)3 (X = H)", "note": "ωB97M-V is 0.64 eV from CCSD(T) for this value, so the main value is unsure. CCSD(T) is unsure, since its triples move it by 0.87 eV for this value. Its own record has more doubts.", "ωB97M-V": 7.19, "PBE0-D3(BJ)": 7.47, "r²SCAN-D4": 7.96, "B2GP-PLYP-D3(BJ)": 8.6, "CCSD(T)": 7.82}, {"member": "CoMe(CO)3 (X = Me)", "note": "ωB97M-V is 0.68 eV from CCSD(T) for this value, so the main value is unsure. CCSD(T) is unsure, since its triples move it by 0.89 eV for this value. Its own record has more doubts.", "ωB97M-V": 7.05, "PBE0-D3(BJ)": 7.3, "r²SCAN-D4": 7.81, "B2GP-PLYP-D3(BJ)": 8.45, "CCSD(T)": 7.73}, {"member": "CoEt(CO)3 (X = Et)", "note": "CoEt(CO)3 has 1 further Co–H contact at a bonding distance (1.76 Å). The double hybrid lies 1.07 eV outside the other functionals' range for this value. Either side may be wrong, as where one determinant describes a species badly. In the reference determinant of B2GP-PLYP-D3(BJ), CoEt(CO)3⁺ is a mixture of spins (⟨S²⟩ is 1.19, against 0.75 for a pure doublet), which makes B2GP-PLYP-D3(BJ) less sure.", "ωB97M-V": 6.8, "PBE0-D3(BJ)": 7.05, "r²SCAN-D4": 7.54, "B2GP-PLYP-D3(BJ)": 8.62}, {"member": "Co(CF3)(CO)3 (X = CF3, trifluoromethyl)", "note": "The triplet of Co(CF3)(CO)3 lies too close to its singlet to be sure of its spin.", "ωB97M-V": 7.62, "PBE0-D3(BJ)": 7.84, "r²SCAN-D4": 8.3, "B2GP-PLYP-D3(BJ)": 8.88}, {"member": "Co(SiH3)(CO)3 (X = SiH3, silyl)", "note": "Co(SiH3)(CO)3 has 1 further Co–H contact at a bonding distance (1.79 Å). Co(SiH3)(CO)3⁺ has 1 stretched or broken Co–H bond (3.02 Å). So this value isn't comparable with an intact ion's. ωB97M-V is 0.83 eV from CCSD(T) for this value, so the main value is unsure. CCSD(T) is unsure, since its triples move it by 1.00 eV for this value. Its own record has more doubts.", "ωB97M-V": 7.13, "PBE0-D3(BJ)": 7.35, "r²SCAN-D4": 7.99, "B2GP-PLYP-D3(BJ)": 9.2, "CCSD(T)": 7.96}, {"member": "Co(SiCl3)(CO)3 (X = SiCl3, trichlorosilyl)", "note": "The double hybrid lies 1.01 eV outside the other functionals' range for this value. Either side may be wrong, as where one determinant describes a species badly. In the reference determinant of B2GP-PLYP-D3(BJ), Co(SiCl3)(CO)3⁺ is a mixture of spins (⟨S²⟩ is 1.21, against 0.75 for a pure doublet), which makes B2GP-PLYP-D3(BJ) less sure.", "ωB97M-V": 7.28, "PBE0-D3(BJ)": 7.51, "r²SCAN-D4": 7.91, "B2GP-PLYP-D3(BJ)": 8.92}, {"member": "CoF(CO)3 (X = F)", "note": "The methods disagree on the spin of CoF(CO)3: the singlet is lower in B2GP-PLYP-D3(BJ), by up to 0.28 eV. The relaxed CoF(CO)3 is taken as the triplet in every method. The methods disagree on the spin of CoF(CO)3⁺: the doublet is lower in r²SCAN-D4, by up to 0.09 eV. The relaxed CoF(CO)3⁺ is taken as the quartet in every method. Its own record has more doubts.", "ωB97M-V": 8.0, "PBE0-D3(BJ)": 8.29, "r²SCAN-D4": 8.9, "B2GP-PLYP-D3(BJ)": 8.48, "CCSD(T)": 8.33}, {"member": "CoCl(CO)3 (X = Cl)", "note": "The methods disagree on the spin of CoCl(CO)3: the singlet is lower in B2GP-PLYP-D3(BJ), by up to 0.07 eV. The relaxed CoCl(CO)3 is taken as the triplet in every method. The methods disagree on the spin of CoCl(CO)3⁺: the doublet is lower in r²SCAN-D4, by up to 0.23 eV. The relaxed CoCl(CO)3⁺ is taken as the quartet in every method. Its own record has more doubts.", "ωB97M-V": 8.23, "PBE0-D3(BJ)": 8.46, "r²SCAN-D4": 8.98, "B2GP-PLYP-D3(BJ)": 8.97, "CCSD(T)": 8.55}, {"member": "CoBr(CO)3 (X = Br)", "note": "The methods disagree on the spin of CoBr(CO)3: the singlet is lower in B2GP-PLYP-D3(BJ), by up to 0.13 eV. The relaxed CoBr(CO)3 is taken as the triplet in every method. The methods disagree on the spin of CoBr(CO)3⁺: the quartet is lower in ωB97M-V, by up to 0.08 eV. The relaxed CoBr(CO)3⁺ is taken as the doublet in every method.", "ωB97M-V": 8.39, "PBE0-D3(BJ)": 8.48, "r²SCAN-D4": 8.68, "B2GP-PLYP-D3(BJ)": 8.93, "CCSD(T)": 8.55}, {"member": "CoI(CO)3 (X = I)", "note": "The methods disagree on the spin of CoI(CO)3: the singlet is lower in B2GP-PLYP-D3(BJ), by up to 0.24 eV. The relaxed CoI(CO)3 is taken as the triplet in every method. The quartet of CoI(CO)3⁺ lies too close to its doublet to be sure of its spin.", "ωB97M-V": 8.27, "PBE0-D3(BJ)": 8.3, "r²SCAN-D4": 8.47, "B2GP-PLYP-D3(BJ)": 8.66, "CCSD(T)": 8.35}], "agreement": {"margin": 0.05, "all methods": {"on_each_member's_sign": {"agree": 11, "disagree": 0}, "on_each_pair's_order": {"agree": 23, "disagree": 22, "too_close_to_tell": 10}}, "PBE0-D3(BJ) against ωB97M-V": {"on_each_member's_sign": {"agree": 11, "disagree": 0}, "on_each_pair's_order": {"agree": 49, "disagree": 0, "too_close_to_tell": 6}, "mean_difference": 0.212, "mean_absolute_difference_as_percent_of_the_mean_size": 2.8, "mean_absolute_difference_in_changes_between_members_as_percent_of_their_mean_size": 11.2}, "r²SCAN-D4 against ωB97M-V": {"on_each_member's_sign": {"agree": 11, "disagree": 0}, "on_each_pair's_order": {"agree": 47, "disagree": 4, "too_close_to_tell": 4}, "mean_difference": 0.665, "mean_absolute_difference_as_percent_of_the_mean_size": 8.9, "mean_absolute_difference_in_changes_between_members_as_percent_of_their_mean_size": 32.2}, "B2GP-PLYP-D3(BJ) against ωB97M-V": {"on_each_member's_sign": {"agree": 11, "disagree": 0}, "on_each_pair's_order": {"agree": 27, "disagree": 18, "too_close_to_tell": 10}, "mean_difference": 1.25, "mean_absolute_difference_as_percent_of_the_mean_size": 16.6, "mean_absolute_difference_in_changes_between_members_as_percent_of_their_mean_size": 101.8}, "CCSD(T) against ωB97M-V": {"on_each_member's_sign": {"agree": 7, "disagree": 0}, "on_each_pair's_order": {"agree": 17, "disagree": 1, "too_close_to_tell": 3}, "mean_difference": 0.433, "mean_absolute_difference_as_percent_of_the_mean_size": 5.6, "mean_absolute_difference_in_changes_between_members_as_percent_of_their_mean_size": 49.0}}}, {"quantity": "the adiabatic electron affinity, in eV", "methods_and_checks": ["Single points in PySCF, in a triple-zeta basis with diffuse functions (quadruple zeta for CCSD(T)), on ωB97X-D3(BJ) structures, with a shared spin–orbit shift and, unless the value is vertical, zero-point energy. A member may never have been made. Each ion has the lowest form that any start reached. Other isomers weren't searched for, and may lie lower. The check that follows covers only the members that are marked as within it. On 36 measured adiabatic electron affinities of transition metals' compounds (mostly oxides and carbonyls, with only two halides), ωB97M-V is off by a mean of 0.20 eV (9.8%), which passes the limit of 12% that was set beforehand, as do its trends."], "members": [{"member": "Co(allyl)(CO)3 (X = allyl, allyl)", "note": "Co(allyl)(CO)3⁻ has 1 stretched or broken Co–C bond (2.97 Å). So this value isn't comparable with an intact ion's. The double hybrid lies 1.65 eV outside the other functionals' range for this value. Either side may be wrong, as where one determinant describes a species badly. In the reference determinant of B2GP-PLYP-D3(BJ), Co(allyl)(CO)3⁻ is a mixture of spins (⟨S²⟩ is 1.60, against 0.75 for a pure doublet), which makes B2GP-PLYP-D3(BJ) less sure.", "ωB97M-V": 0.65, "PBE0-D3(BJ)": 0.86, "r²SCAN-D4": 0.98, "B2GP-PLYP-D3(BJ)": -1.0}, {"member": "CoH(CO)3 (X = H)", "note": "The double hybrid lies 0.87 eV outside the other functionals' range for this value. Either side may be wrong, as where one determinant describes a species badly. In the reference determinant of CCSD(T), CoH(CO)3⁻ is a mixture of spins (⟨S²⟩ is 1.02, against 0.75 for a pure doublet), which makes CCSD(T) and B2GP-PLYP-D3(BJ) less sure.", "ωB97M-V": 1.56, "PBE0-D3(BJ)": 1.76, "r²SCAN-D4": 2.13, "B2GP-PLYP-D3(BJ)": 0.69, "CCSD(T)": 1.66}, {"member": "CoMe(CO)3 (X = Me)", "note": "The double hybrid lies 1.10 eV outside the other functionals' range for this value. Either side may be wrong, as where one determinant describes a species badly. The triplet of CoMe(CO)3 lies too close to its singlet to be sure of its spin. Its own record has more doubts.", "ωB97M-V": 1.47, "PBE0-D3(BJ)": 1.64, "r²SCAN-D4": 1.81, "B2GP-PLYP-D3(BJ)": 0.38, "CCSD(T)": 1.41}, {"member": "CoEt(CO)3 (X = Et)", "note": "CoEt(CO)3 has 1 further Co–H contact at a bonding distance (1.76 Å). CoEt(CO)3⁻ has 1 stretched or broken Co–H bond (3.26 Å). So this value isn't comparable with an intact ion's. The double hybrid lies 1.62 eV outside the other functionals' range for this value. Either side may be wrong, as where one determinant describes a species badly. In the reference determinant of B2GP-PLYP-D3(BJ), CoEt(CO)3⁻ is a mixture of spins (⟨S²⟩ is 1.51, against 0.75 for a pure doublet), which makes B2GP-PLYP-D3(BJ) less sure.", "ωB97M-V": 1.22, "PBE0-D3(BJ)": 1.37, "r²SCAN-D4": 1.5, "B2GP-PLYP-D3(BJ)": -0.4}, {"member": "Co(CF3)(CO)3 (X = CF3, trifluoromethyl)", "note": "The double hybrid lies 0.73 eV outside the other functionals' range for this value. Either side may be wrong, as where one determinant describes a species badly. The triplet of Co(CF3)(CO)3 lies too close to its singlet to be sure of its spin. Its own record has more doubts.", "ωB97M-V": 2.16, "PBE0-D3(BJ)": 2.32, "r²SCAN-D4": 2.55, "B2GP-PLYP-D3(BJ)": 1.42}, {"member": "Co(SiH3)(CO)3 (X = SiH3, silyl)", "note": "Co(SiH3)(CO)3 has 1 further Co–H contact at a bonding distance (1.79 Å). Co(SiH3)(CO)3⁻ has 1 stretched or broken Co–H bond (3.23 Å). So this value isn't comparable with an intact ion's. The double hybrid lies 1.46 eV outside the other functionals' range for this value. Either side may be wrong, as where one determinant describes a species badly. In the reference determinant of CCSD(T), Co(SiH3)(CO)3⁻ is a mixture of spins (⟨S²⟩ is 0.97, against 0.75 for a pure doublet), which makes CCSD(T) and B2GP-PLYP-D3(BJ) less sure.", "ωB97M-V": 2.07, "PBE0-D3(BJ)": 2.23, "r²SCAN-D4": 2.35, "B2GP-PLYP-D3(BJ)": 0.61, "CCSD(T)": 1.91}, {"member": "Co(SiCl3)(CO)3 (X = SiCl3, trichlorosilyl)", "note": "The double hybrid lies 0.97 eV outside the other functionals' range for this value. Either side may be wrong, as where one determinant describes a species badly. In the reference determinant of B2GP-PLYP-D3(BJ), Co(SiCl3)(CO)3⁻ is a mixture of spins (⟨S²⟩ is 1.29, against 0.75 for a pure doublet), which makes B2GP-PLYP-D3(BJ) less sure.", "ωB97M-V": 2.84, "PBE0-D3(BJ)": 2.95, "r²SCAN-D4": 3.03, "B2GP-PLYP-D3(BJ)": 1.87}, {"member": "CoF(CO)3 (X = F)", "note": "The methods disagree on the spin of CoF(CO)3: the singlet is lower in B2GP-PLYP-D3(BJ), by up to 0.28 eV. The relaxed CoF(CO)3 is taken as the triplet in every method. ωB97M-V is 0.44 eV from CCSD(T) for this value, so the main value is unsure. Its own record has more doubts.", "ωB97M-V": 1.37, "PBE0-D3(BJ)": 1.63, "r²SCAN-D4": 2.14, "B2GP-PLYP-D3(BJ)": 1.38, "CCSD(T)": 1.81}, {"member": "CoCl(CO)3 (X = Cl)", "note": "The methods disagree on the spin of CoCl(CO)3: the singlet is lower in B2GP-PLYP-D3(BJ), by up to 0.07 eV. The relaxed CoCl(CO)3 is taken as the triplet in every method. ωB97M-V is 0.46 eV from CCSD(T) for this value, so the main value is unsure. Its own record has more doubts.", "ωB97M-V": 1.68, "PBE0-D3(BJ)": 1.93, "r²SCAN-D4": 2.41, "B2GP-PLYP-D3(BJ)": 1.56, "CCSD(T)": 2.13}, {"member": "CoBr(CO)3 (X = Br)", "note": "The methods disagree on the spin of CoBr(CO)3: the singlet is lower in B2GP-PLYP-D3(BJ), by up to 0.13 eV. The relaxed CoBr(CO)3 is taken as the triplet in every method. ωB97M-V is 0.47 eV from CCSD(T) for this value, so the main value is unsure. Its own record has more doubts.", "ωB97M-V": 1.77, "PBE0-D3(BJ)": 2.02, "r²SCAN-D4": 2.48, "B2GP-PLYP-D3(BJ)": 1.7, "CCSD(T)": 2.24}, {"member": "CoI(CO)3 (X = I)", "note": "The methods disagree on the spin of CoI(CO)3: the singlet is lower in B2GP-PLYP-D3(BJ), by up to 0.24 eV. The relaxed CoI(CO)3 is taken as the triplet in every method. ωB97M-V is 0.47 eV from CCSD(T) for this value, so the main value is unsure. Its own record has more doubts.", "ωB97M-V": 1.92, "PBE0-D3(BJ)": 2.15, "r²SCAN-D4": 2.6, "B2GP-PLYP-D3(BJ)": 1.92, "CCSD(T)": 2.39}], "agreement": {"margin": 0.05, "all methods": {"on_each_member's_sign": {"agree": 9, "disagree": 2}, "on_each_pair's_order": {"agree": 43, "disagree": 10, "too_close_to_tell": 2}}, "PBE0-D3(BJ) against ωB97M-V": {"on_each_member's_sign": {"agree": 11, "disagree": 0}, "on_each_pair's_order": {"agree": 54, "disagree": 0, "too_close_to_tell": 1}, "mean_difference": 0.195, "mean_absolute_difference_as_percent_of_the_mean_size": 11.5, "mean_absolute_difference_in_changes_between_members_as_percent_of_their_mean_size": 8.9}, "r²SCAN-D4 against ωB97M-V": {"on_each_member's_sign": {"agree": 11, "disagree": 0}, "on_each_pair's_order": {"agree": 49, "disagree": 4, "too_close_to_tell": 2}, "mean_difference": 0.479, "mean_absolute_difference_as_percent_of_the_mean_size": 28.2, "mean_absolute_difference_in_changes_between_members_as_percent_of_their_mean_size": 38.6}, "B2GP-PLYP-D3(BJ) against ωB97M-V": {"on_each_member's_sign": {"agree": 9, "disagree": 2}, "on_each_pair's_order": {"agree": 43, "disagree": 10, "too_close_to_tell": 2}, "mean_difference": -0.78, "mean_absolute_difference_as_percent_of_the_mean_size": 46.0, "mean_absolute_difference_in_changes_between_members_as_percent_of_their_mean_size": 117.9}, "CCSD(T) against ωB97M-V": {"on_each_member's_sign": {"agree": 7, "disagree": 0}, "on_each_pair's_order": {"agree": 16, "disagree": 5}, "mean_difference": 0.244, "mean_absolute_difference_as_percent_of_the_mean_size": 18.2, "mean_absolute_difference_in_changes_between_members_as_percent_of_their_mean_size": 102.8}}}, {"quantity": "the peak of the total cross section for ionisation by electrons, in Å²", "methods_and_checks": ["The binary-encounter-Bethe (BEB) model, on PySCF's Hartree–Fock orbitals with its threshold moved to DFT's ionisation energy, or on G₀W₀'s levels from ωB97X-D3(BJ). Both have core potentials beyond Ne. On 1 measured peak cross section of a transition metal's compound, BEB on Hartree–Fock's levels is off by 0.30 Å² (2.0%), but that is too few to judge."], "members": [{"member": "Co(allyl)(CO)3 (X = allyl, allyl)", "BEB on Hartree–Fock's levels": 17.3, "BEB on G₀W₀'s levels": 20.7}, {"member": "CoH(CO)3 (X = H)", "BEB on Hartree–Fock's levels": 11.2, "BEB on G₀W₀'s levels": 13.6}, {"member": "CoMe(CO)3 (X = Me)", "note": "The triplet of CoMe(CO)3 lies too close to its singlet to be sure of its spin.", "BEB on Hartree–Fock's levels": 13.7, "BEB on G₀W₀'s levels": 16.5}, {"member": "CoEt(CO)3 (X = Et)", "note": "CoEt(CO)3 has 1 further Co–H contact at a bonding distance (1.76 Å).", "BEB on Hartree–Fock's levels": 16.3, "BEB on G₀W₀'s levels": 18.9}, {"member": "Co(CF3)(CO)3 (X = CF3, trifluoromethyl)", "note": "The triplet of Co(CF3)(CO)3 lies too close to its singlet to be sure of its spin.", "BEB on Hartree–Fock's levels": 14.7, "BEB on G₀W₀'s levels": 17.9}, {"member": "Co(SiH3)(CO)3 (X = SiH3, silyl)", "note": "Co(SiH3)(CO)3 has 1 further Co–H contact at a bonding distance (1.79 Å).", "BEB on Hartree–Fock's levels": 14.2, "BEB on G₀W₀'s levels": 17.0}, {"member": "Co(SiCl3)(CO)3 (X = SiCl3, trichlorosilyl)", "BEB on Hartree–Fock's levels": 20.8, "BEB on G₀W₀'s levels": 24.9}, {"member": "CoF(CO)3 (X = F)", "note": "The methods disagree on the spin of CoF(CO)3: the singlet is lower in B2GP-PLYP-D3(BJ), by up to 0.28 eV. The relaxed CoF(CO)3 is taken as the triplet in every method. In the reference determinant of B2GP-PLYP-D3(BJ), CoF(CO)3 is a mixture of spins (⟨S²⟩ is 2.27, against 2.00 for a pure triplet), which makes B2GP-PLYP-D3(BJ) less sure.", "BEB on Hartree–Fock's levels": 10.6, "BEB on G₀W₀'s levels": 13.7}, {"member": "CoCl(CO)3 (X = Cl)", "note": "The methods disagree on the spin of CoCl(CO)3: the singlet is lower in B2GP-PLYP-D3(BJ), by up to 0.07 eV. The relaxed CoCl(CO)3 is taken as the triplet in every method.", "BEB on Hartree–Fock's levels": 12.8, "BEB on G₀W₀'s levels": 15.4}, {"member": "CoBr(CO)3 (X = Br)", "note": "The methods disagree on the spin of CoBr(CO)3: the singlet is lower in B2GP-PLYP-D3(BJ), by up to 0.13 eV. The relaxed CoBr(CO)3 is taken as the triplet in every method.", "BEB on Hartree–Fock's levels": 13.7, "BEB on G₀W₀'s levels": 16.3}, {"member": "CoI(CO)3 (X = I)", "note": "The methods disagree on the spin of CoI(CO)3: the singlet is lower in B2GP-PLYP-D3(BJ), by up to 0.24 eV. The relaxed CoI(CO)3 is taken as the triplet in every method.", "BEB on Hartree–Fock's levels": 15.7, "BEB on G₀W₀'s levels": 17.4}], "agreement": {"BEB on G₀W₀'s levels against BEB on Hartree–Fock's levels": {"on_each_member's_sign": {"agree": 11, "disagree": 0}, "on_each_pair's_order": {"agree": 52, "disagree": 2, "too_close_to_tell": 1}, "mean_difference": 2.85, "mean_absolute_difference_as_percent_of_the_mean_size": 19.4, "mean_absolute_difference_in_changes_between_members_as_percent_of_their_mean_size": 20.9}}}, {"quantity": "the mean static electronic polarisability, in Å³", "methods_and_checks": ["ωB97M-V without its VV10 term, in PySCF, with all electrons in x2c-TZVPPall and diffuse functions. The polarisability is the electronic part alone, from the dipole in small static fields. The check that follows covers only the members that are marked as within it. On 16 measured polarisabilities (of hydrides, halides, three metallocenes and OsO4), ωB97M-V is off by a mean of 0.31 Å³ (3.6%), which passes the limit of 6% that was set beforehand, as do its trends."], "members": [{"member": "Co(allyl)(CO)3 (X = allyl, allyl)", "ωB97M-V": 16.1}, {"member": "CoH(CO)3 (X = H)", "ωB97M-V": 11.4}, {"member": "CoMe(CO)3 (X = Me)", "note": "The triplet of CoMe(CO)3 lies too close to its singlet to be sure of its spin.", "ωB97M-V": 13.3}, {"member": "CoEt(CO)3 (X = Et)", "note": "CoEt(CO)3 has 1 further Co–H contact at a bonding distance (1.76 Å).", "ωB97M-V": 14.8}, {"member": "Co(CF3)(CO)3 (X = CF3, trifluoromethyl)", "note": "The triplet of Co(CF3)(CO)3 lies too close to its singlet to be sure of its spin.", "ωB97M-V": 13.1}, {"member": "Co(SiH3)(CO)3 (X = SiH3, silyl)", "note": "Co(SiH3)(CO)3 has 1 further Co–H contact at a bonding distance (1.79 Å).", "ωB97M-V": 15.7}, {"member": "Co(SiCl3)(CO)3 (X = SiCl3, trichlorosilyl)", "ωB97M-V": 20.6}, {"member": "CoF(CO)3 (X = F)", "note": "The methods disagree on the spin of CoF(CO)3: the singlet is lower in B2GP-PLYP-D3(BJ), by up to 0.28 eV. The relaxed CoF(CO)3 is taken as the triplet in every method. In the reference determinant of B2GP-PLYP-D3(BJ), CoF(CO)3 is a mixture of spins (⟨S²⟩ is 2.27, against 2.00 for a pure triplet), which makes B2GP-PLYP-D3(BJ) less sure.", "ωB97M-V": 10.5}, {"member": "CoCl(CO)3 (X = Cl)", "note": "The methods disagree on the spin of CoCl(CO)3: the singlet is lower in B2GP-PLYP-D3(BJ), by up to 0.07 eV. The relaxed CoCl(CO)3 is taken as the triplet in every method.", "ωB97M-V": 12.9}, {"member": "CoBr(CO)3 (X = Br)", "note": "The methods disagree on the spin of CoBr(CO)3: the singlet is lower in B2GP-PLYP-D3(BJ), by up to 0.13 eV. The relaxed CoBr(CO)3 is taken as the triplet in every method.", "ωB97M-V": 14.2}, {"member": "CoI(CO)3 (X = I)", "note": "The methods disagree on the spin of CoI(CO)3: the singlet is lower in B2GP-PLYP-D3(BJ), by up to 0.24 eV. The relaxed CoI(CO)3 is taken as the triplet in every method.", "ωB97M-V": 16.5}]}]}